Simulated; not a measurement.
{"title": "SiH₂Cl₂(g) → SiHCl₂* + H*, at the two atoms of one dimer (bare Ge and bare Ge) on Ge(001)-2×1, strained by −3.0% in its plane", "sort": "dissociative adsorption", "process": "epitaxy on Ge from the vapour, or its doping, pretreatment or contamination", "equation": "SiH₂Cl₂(g) → SiHCl₂* + H*", "surface": "Ge(001)-2×1, strained by −3.0% in its plane: rows of dimers, eight to a cell. It is clean. The site is the two atoms of one dimer (Ge and Ge), which are bare. In the equation, * marks a group on the surface.", "molecules": ["dichlorosilane"], "series": [{"series": "dissociative adsorption, as the strain changes (reaction: SiH₂Cl₂(g) → SiHCl₂* + H*; crystal: Ge; face: (001)-2×1; cover of the other sites: none; at the two atoms of one dimer (bare Ge and bare Ge))", "what_changes": "the strain", "here": "strained by −3.0% in its plane"}, {"series": "dissociative adsorption, as the crystal changes (reaction: SiH₂Cl₂(g) → SiHCl₂* + H*; face: (001)-2×1; cover of the other sites: none; site: the two atoms of one dimer; strain: strained by −3.0% in its plane)", "what_changes": "the crystal", "here": "Ge, at the two atoms of one dimer (bare Ge and bare Ge)"}, {"series": "dissociative adsorption, as the reaction changes (crystal: Ge; face: (001)-2×1; cover of the other sites: none; strain: strained by −3.0% in its plane; at the two atoms of one dimer (bare Ge and bare Ge))", "what_changes": "the reaction", "here": "SiH₂Cl₂(g) → SiHCl₂* + H*"}], "method": {"slab": "The slab has 7 atomic layers, and was built, before its strain, at the bulk's r²SCAN+rVV10 lattice constants. Its lowest two layers are held, as is the underside's ending of H. The top's reconstruction and cover were chosen, and weren't tested against others. For this record DFT relaxed all but the 64 held atoms of the slab's 144 (Ge₁₁₂H₃₂), in a periodic cell of 15.52 by 15.52 Å at 90° (2.41 nm²) that is 27.5 Å high.", "dft": "Plane-wave PAW DFT in our DFT code, with a cutoff of 510 eV (around which the plane waves fade out), the single k-point (0.25, 0.25), Gaussian smearing of 0.02 eV and a dipole correction. Each gas is one molecule in a box, at the same cutoff. Structures were converged on r²SCAN+rVV10's own forces, to 0.03 eV/Å unless a doubt says otherwise, by our optimiser, in which a learned potential only chooses the next point. Each energy is then a single point with a search for lower electronic states, magnetic ones included. The values in HSE06-D3(BJ), rev-vdW-DF2 and RPBE are such single points on r²SCAN+rVV10's structures, and not those methods' own minima or saddles. RPBE has no dispersion term, so can put a state that dispersion binds, as it does a large adsorbed molecule, far too high.", "search": "Paths were searched with the potential PET-MAD (PET-MAD-S 1.6, learned from r²SCAN without spin), with D3(BJ) added. From 2 choices of reacting atoms it relaxed 207 poses with the bonds half made, tried to climb from 25 of them to saddles, and drove the bonds from 36 other starts, and found 14 paths, repeats included. Some of those tries were on this slab with its other bare atoms of group IV capped by H, since the potential can let them catch the fragments. A saddle from there was only a first guess on the bare slab. 3 of the lowest paths were then tried in DFT. The record gives one that runs downhill from the gas if there is one, and otherwise the lowest, preferring those without side reactions. Each saddle has a negative curvature in DFT, and was followed down on both sides. A lower path, or another reaction altogether, may exist. Any barrier between the gas and the path's start wasn't searched for in DFT.", "zero_point_terms": "They are harmonic, from the vibrations of 11 atoms at and around the reacting bonds, with all the others held. Each is for r²SCAN+rVV10's own states, and needn't suit a method whose value is between others.", "warnings": "The optimiser's points go through the program's interface for dynamics, which can warn of a trajectory's energy whenever the search jumps to an unrelated structure. A real change of electronic state at a given structure shows against its single point, and is then listed as a doubt."}, "known_errors": ["This sort of step missed our check against measurements. Against 3 measured activation energies of hydrides' and HCl's sticking on Si(001) and Ge(001), with zero-point terms added and the lowest of our mechanisms for each, r²SCAN+rVV10 was off by 0.33 eV on average (98% of their mean size), and too low in each. On the same structures the error was 0.26 eV (77%) in HSE06-D3(BJ), 0.21 eV (62%) in rev-vdW-DF2, 0.19 eV (57%) in RPBE. An apparent activation energy of sticking is only a rough measure of the saddle's energy from the gas.", "In 94 random steps of this kind, a second search with two to four times the tries found a path more than 0.1 eV lower, or one with no barrier, in 6, where barriers averaged 1.0 eV. Six slower ones hadn't ended, and neither search can find a mechanism that wasn't among its routes.", "On our structures, mostly of non-metals, VASP's single points repeated 133 of r²SCAN+rVV10's barriers to 0.008 eV on average (1% of their mean size), and 159 reaction energies to 0.012 eV (1%). A finer k-mesh moved such values by under 0.01 eV on average (under 1%), and by 0.17 eV at most.", "Energies are electronic ones, extrapolated to no smearing, with no zero-point, thermal or entropy terms and no spin–orbit coupling. They hold for this slab and coverage, and the slab's size wasn't varied for this case."], "reacting_bonds": {"site_and_mechanism": "SiHCl₂ goes to a surface Ge atom and H to the other", "bonds_to_form": ["Si145–Ge12", "H148–Ge11"], "bonds_to_break": ["Si145–H148"]}, "outcome": "One saddle was found on the path.", "values": [{"quantity": "barrier", "definition": "The energy of the saddle less that of the adsorbed complex. The path itself starts 0.10 eV above the latter, and no barrier between those two was calculated.", "eV": {"r²SCAN+rVV10": 0.58, "HSE06-D3(BJ)": 0.65, "rev-vdW-DF2": 0.66, "RPBE": 0.64}, "agreement": "The slab's 3 methods with dispersion span 0.08 eV, or 14% of r²SCAN+rVV10's value.", "zero_point_term_to_add_eV": {"r²SCAN+rVV10": -0.04}}, {"quantity": "saddle's energy from the gas", "definition": "The energy of the saddle less that of the reactants apart. It's negative where the saddle lies below the gas's level.", "eV": {"r²SCAN+rVV10": 0.14, "HSE06-D3(BJ)": 0.06, "rev-vdW-DF2": 0.27, "RPBE": 0.88}, "agreement": "The slab's 3 methods with dispersion agree on the sign, and span 0.21 eV, or 150% of r²SCAN+rVV10's value. RPBE, without dispersion, has the same sign as r²SCAN+rVV10.", "zero_point_term_to_add_eV": {"r²SCAN+rVV10": -0.03}}, {"quantity": "reverse barrier", "definition": "The energy of the saddle less that of the path's end.", "eV": {"r²SCAN+rVV10": 1.9, "HSE06-D3(BJ)": 1.97, "rev-vdW-DF2": 1.65, "RPBE": 1.58}, "agreement": "The slab's 3 methods with dispersion span 0.32 eV, or 17% of r²SCAN+rVV10's value.", "zero_point_term_to_add_eV": {"r²SCAN+rVV10": -0.03}}, {"quantity": "largest rise", "definition": "Each method's own largest rise from one state to a later one, between the reactants and the products, among the states that it calculated. In r²SCAN+rVV10 it's from the adsorbed complex to the saddle.", "eV": {"r²SCAN+rVV10": 0.58, "HSE06-D3(BJ)": 0.65, "rev-vdW-DF2": 0.66, "RPBE": 0.88}, "agreement": "The slab's 3 methods with dispersion span 0.08 eV, or 14% of r²SCAN+rVV10's value.", "zero_point_term_to_add_eV": {"r²SCAN+rVV10": -0.04}}, {"quantity": "adsorption energy", "definition": "The energy of the adsorbed complex less that of the reactants apart. It's negative where the gas binds, before it reacts. Only places near the reacting sites were searched.", "eV": {"r²SCAN+rVV10": -0.43, "HSE06-D3(BJ)": -0.59, "rev-vdW-DF2": -0.38, "RPBE": 0.24}, "agreement": "The slab's 3 methods with dispersion agree on the sign, and span 0.21 eV, or 49% of r²SCAN+rVV10's value. RPBE, without dispersion, has the opposite sign to r²SCAN+rVV10.", "zero_point_term_to_add_eV": {"r²SCAN+rVV10": 0.01}}, {"quantity": "reaction energy", "definition": "The energy of the path's end less that of the reactants apart. It's negative where the step releases energy. The product is the minimum in which this path ends, and may not be the lowest.", "eV": {"r²SCAN+rVV10": -1.75, "HSE06-D3(BJ)": -1.91, "rev-vdW-DF2": -1.37, "RPBE": -0.7}, "agreement": "The slab's 3 methods with dispersion agree on the sign, and span 0.54 eV, or 31% of r²SCAN+rVV10's value. RPBE, without dispersion, has the same sign as r²SCAN+rVV10.", "zero_point_term_to_add_eV": {"r²SCAN+rVV10": 0.0}}], "rate_constants": {"about": "log₁₀ of rates in s⁻¹ over one saddle at one site, by harmonic transition-state theory. Each takes its method's energies, and r²SCAN+rVV10's quantum vibrations of the atoms that the zero-point terms cover, with those under 50 cm⁻¹ raised to that. The spread is that of the methods with dispersion. It isn't the whole error, since tunnelling, other paths, anharmonic motion and the other atoms' entropy are left out. None is given where a barrier is too low for the theory, or from a molecule that the method binds by under 3kT. They haven't been checked against measurements, and aren't rates of growth or etching.", "tables": [{"of": "From the gas over the saddle. It's for a free site and an ideal gas at 1 Torr, and holds while adsorbed molecules mostly desorb again. None is given where they would mostly fill the site.", "rates": [{"celsius": 300, "log10_per_second": {"r²SCAN+rVV10": -0.2, "HSE06-D3(BJ)": 0.5, "rev-vdW-DF2": -1.4, "RPBE": -6.7}, "spread_in_decades": 1.9}, {"celsius": 400, "log10_per_second": {"r²SCAN+rVV10": 0.0, "HSE06-D3(BJ)": 0.6, "rev-vdW-DF2": -0.9, "RPBE": -5.5}, "spread_in_decades": 1.5}, {"celsius": 500, "log10_per_second": {"r²SCAN+rVV10": 0.2, "HSE06-D3(BJ)": 0.8, "rev-vdW-DF2": -0.6, "RPBE": -4.5}, "spread_in_decades": 1.4}]}, {"of": "From the adsorbed complex over the saddle. The molecule can desorb instead, so this doesn't rank gases by how readily they react.", "rates": [{"celsius": 300, "log10_per_second": {"r²SCAN+rVV10": 7.1, "HSE06-D3(BJ)": 6.4, "rev-vdW-DF2": 6.4, "RPBE": null}, "spread_in_decades": 0.7}, {"celsius": 400, "log10_per_second": {"r²SCAN+rVV10": 7.8, "HSE06-D3(BJ)": 7.2, "rev-vdW-DF2": 7.2, "RPBE": null}, "spread_in_decades": 0.6}, {"celsius": 500, "log10_per_second": {"r²SCAN+rVV10": 8.3, "HSE06-D3(BJ)": 7.8, "rev-vdW-DF2": 7.8, "RPBE": null}, "spread_in_decades": 0.5}]}, {"of": "Backwards from the path's end over the saddle.", "rates": [{"celsius": 300, "log10_per_second": {"r²SCAN+rVV10": -3.3, "HSE06-D3(BJ)": -4.0, "rev-vdW-DF2": -1.1, "RPBE": -0.6}, "spread_in_decades": 2.9}, {"celsius": 400, "log10_per_second": {"r²SCAN+rVV10": -0.9, "HSE06-D3(BJ)": -1.4, "rev-vdW-DF2": 1.0, "RPBE": 1.5}, "spread_in_decades": 2.4}, {"celsius": 500, "log10_per_second": {"r²SCAN+rVV10": 0.9, "HSE06-D3(BJ)": 0.5, "rev-vdW-DF2": 2.6, "RPBE": 3.0}, "spread_in_decades": 2.1}]}]}, "states": {"about": "All of these are r²SCAN+rVV10's, unless a key names another method. An atom's number is its place in the cell, and a bonded neighbour is any atom within about 1.3 times the sum of the covalent radii, which at a saddle can be a mere contact. Energies count from the surface before the step, with any arriving gas far away. An imaginary wavenumber is from DFT's curvature along a direction that the optimiser's model gave, so its size is a lower limit. Stiff vibrations are the harmonic ones above 1300 cm⁻¹, of the atoms around the reacting bonds alone. Bader's charges are left out where their basins were doubtful, and on a slab with covalent bonds between like atoms, where their signs can mislead. Löwdin's are on another scale, and are too positive by the electrons that their orbitals miss, as their mean shows. A slab's gap and edges are those of the whole thin slab at its k-points, surface states and underside included, so they aren't the material's own. Those points omit Γ, so they can overstate even the slab's gap, and serve only to compare states. Where a molecule has no bound empty level, its LUMO is a state of its box. The dipole is the whole cell's, and is positive where its positive end is on top.", "in_order": [{"state": "the surface before the step", "is": "a minimum", "bonded_neighbours_Å": {"Ge11": "Ge27 2.41, Ge23 2.41, Ge12 2.52", "Ge12": "Ge24 2.50, Ge28 2.50, Ge11 2.52"}, "loewdin_charges_e": {"Ge11": 0.21, "Ge12": -0.09, "mean of all atoms": 0.03}, "gap_eV": {"r²SCAN+rVV10": 0.78, "HSE06-D3(BJ)": 1.16}, "band_edges_from_the_vacuum_eV": {"r²SCAN+rVV10": {"highest_filled": -5.02, "lowest_empty": -4.24}, "HSE06-D3(BJ)": {"highest_filled": -5.12, "lowest_empty": -3.97}}, "dipole_e_Å": -0.09}, {"state": "the arriving gas", "is": "a molecule of SiH₂Cl₂", "lengths_Å": {"Si145–H148": 1.47}, "stiff_vibrations_per_cm": [2268, 2280], "bonded_neighbours_Å": {"Si145": "H148 1.47, H149 1.47, Cl146 2.04, Cl147 2.04", "H148": "Si145 1.47"}, "loewdin_charges_e": {"Si145": 0.97, "H148": -0.08, "mean of all atoms": 0.07}, "homo_lumo_gap_eV": {"r²SCAN+rVV10": 7.38, "HSE06-D3(BJ)": 8.03}}, {"state": "the adsorbed complex", "is": "a minimum off the path, the lowest that was found with the gas whole, which may lie at another site", "energy_eV": -0.43, "lengths_Å": {"Si145–H148": 1.47, "Cl146–Ge11": 3.06, "Cl147–Ge7": 3.79}, "stiff_vibrations_per_cm": [2269, 2290], "bonded_neighbours_Å": {"Ge7": "Ge19 2.50, Ge23 2.50, Ge8 2.51", "Ge11": "Ge23 2.41, Ge27 2.42, Ge12 2.53", "Si145": "H148 1.47, H149 1.47, Cl147 2.04, Cl146 2.06", "Cl146": "Si145 2.06", "Cl147": "Si145 2.04", "H148": "Si145 1.47"}, "loewdin_charges_e": {"Ge7": -0.12, "Ge11": 0.21, "Si145": 0.94, "Cl146": -0.19, "Cl147": -0.21, "H148": -0.07, "mean of all atoms": 0.03}, "gap_eV": {"r²SCAN+rVV10": 0.79, "HSE06-D3(BJ)": 1.17}, "dipole_e_Å": 0.24}, {"state": "the path's start", "is": "a minimum", "energy_eV": -0.33, "lengths_Å": {"Si145–Ge12": 4.04, "H148–Ge11": 2.17, "Si145–H148": 1.5}}, {"state": "the saddle", "is": "a saddle", "energy_eV": 0.14, "lengths_Å": {"Si145–Ge12": 2.81, "H148–Ge11": 1.8, "Si145–H148": 1.62}, "angles_deg": {"H148–Si145–Ge12": 79, "Si145–H148–Ge11": 127}, "imaginary_wavenumber_per_cm": 152, "stiff_vibrations_per_cm": [1477, 2200], "bonded_neighbours_Å": {"Ge11": "H148 1.80, Ge27 2.43, Ge23 2.43, Ge12 2.52", "Ge12": "Ge24 2.45, Ge28 2.45, Ge11 2.52, Si145 2.81", "Si145": "H149 1.48, H148 1.62, Cl147 2.06, Cl146 2.06, Ge12 2.81", "H148": "Si145 1.62, Ge11 1.80"}, "loewdin_charges_e": {"Ge11": 0.18, "Ge12": -0.13, "Si145": 0.9, "H148": -0.09, "mean of all atoms": 0.03}, "gap_eV": {"r²SCAN+rVV10": 0.81, "HSE06-D3(BJ)": 1.19}, "dipole_e_Å": -0.18}, {"state": "the path's end", "is": "a minimum", "energy_eV": -1.75, "lengths_Å": {"Si145–Ge12": 2.37, "H148–Ge11": 1.54, "Si145–H148": 4.09}, "stiff_vibrations_per_cm": [2045, 2233], "bonded_neighbours_Å": {"Ge11": "H148 1.54, Ge23 2.43, Ge27 2.43, Ge12 2.49", "Ge12": "Si145 2.37, Ge24 2.42, Ge28 2.43, Ge11 2.49", "Si145": "H149 1.48, Cl146 2.06, Cl147 2.07, Ge12 2.37", "H148": "Ge11 1.54"}, "loewdin_charges_e": {"Ge11": 0.1, "Ge12": -0.04, "Si145": 0.82, "H148": -0.02, "mean of all atoms": 0.03}, "gap_eV": {"r²SCAN+rVV10": 0.82, "HSE06-D3(BJ)": 1.19}, "dipole_e_Å": -0.1}]}, "structures": {"about": "Positions in Å of the reacting groups and the atoms that hold them, with the vacuum along +z. The slab is periodic in its plane, so two bonded atoms may be printed a cell apart. The minima and saddles are r²SCAN+rVV10's.", "the path's start": "Ge11 8.73 7.76 15.17; Ge12 11.13 7.76 15.98; Ge23 7.84 5.68 14.30; Ge24 11.57 5.96 14.30; Ge27 7.83 9.84 14.30; Ge28 11.57 9.56 14.30; Si145 8.06 7.74 18.60; Cl146 9.14 6.08 19.04; Cl147 9.10 9.43 19.03; H148 7.78 7.73 17.12; H149 6.79 7.72 19.35", "the saddle": "Ge11 8.61 7.76 15.18; Ge12 11.05 7.76 15.79; Ge23 7.83 5.64 14.28; Ge24 11.57 5.90 14.27; Ge27 7.83 9.88 14.28; Ge28 11.57 9.62 14.28; Si145 9.46 7.75 18.11; Cl146 10.37 5.95 18.55; Cl147 10.36 9.56 18.55; H148 8.33 7.75 16.95; H149 8.40 7.75 19.14", "the path's end": "Ge11 8.37 7.75 15.50; Ge12 10.86 7.74 15.51; Ge23 7.85 5.70 14.30; Ge24 11.54 5.83 14.17; Ge27 7.86 9.80 14.30; Ge28 11.57 9.68 14.24; Si145 11.93 7.48 17.60; Cl146 11.89 5.48 18.10; Cl147 13.91 8.08 17.47; H148 7.90 7.75 16.96; H149 11.36 8.21 18.75"}, "run_times": ["relaxations with the learned potential PET-MAD and D3(BJ) (144 atoms): 31 s on 8 vCPUs (Intel Xeon).", "r²SCAN+rVV10 relaxation in our DFT code, with the learned potential PET-MAD choosing the steps, 5 runs (144 to 149 atoms): 101 to 802 s each on 16 vCPUs (AMD EPYC, Intel Xeon, Intel Xeon 6975P-C).", "r²SCAN+rVV10 single point in our DFT code, with a search for lower electronic states, 8 runs (144 to 149 atoms): 258 to 822 s each on 16 vCPUs (Intel Xeon).", "search for the step's paths with the learned potential PET-MAD and D3(BJ), 2 runs (149 to 163 atoms): 2,993 to 6,723 s each on 16 vCPUs (AMD EPYC).", "r²SCAN+rVV10 relaxation of a molecule in our DFT code, with the learned potential PET-MAD choosing the steps (5 atoms): 17 s on 8 vCPUs (AMD EPYC).", "r²SCAN+rVV10 single point of a molecule in our DFT code, with a search for lower electronic states (5 atoms): 21 s on 8 vCPUs (AMD EPYC).", "r²SCAN+rVV10 search for saddles and their ends in our DFT code, with the learned potential PET-MAD choosing the steps (149 atoms): 2,853 s on 16 vCPUs (AMD EPYC).", "rev-vdW-DF2 single point of a molecule in our DFT code, with a search for lower electronic states (5 atoms): 11 s on 8 vCPUs (AMD EPYC).", "RPBE single point of a molecule in our DFT code, with a search for lower electronic states (5 atoms): 7 s on 8 vCPUs (AMD EPYC).", "HSE06-D3(BJ) single point of a molecule in our DFT code, with a search for lower electronic states (5 atoms): 16 s on 8 vCPUs (AMD EPYC).", "rev-vdW-DF2 single point in our DFT code, with a search for lower electronic states (144 atoms): 157 s on 16 vCPUs (AMD EPYC).", "RPBE single point in our DFT code, with a search for lower electronic states (144 atoms): 191 s on 16 vCPUs (Intel Xeon).", "a run of our DFT code that needed more memory, 2 runs (144 to 149 atoms): 476 to 1,109 s each on 16 vCPUs (AMD EPYC, Intel Xeon).", "HSE06-D3(BJ) single point in our DFT code, with a search for lower electronic states (144 atoms): 1,882 s on 32 vCPUs (AMD EPYC 9755).", "rev-vdW-DF2 single points on 3 structures in our DFT code, with a search for lower electronic states (149 atoms): 625 s on 16 vCPUs (Intel Xeon).", "RPBE single points on 3 structures in our DFT code, with a search for lower electronic states (149 atoms): 581 s on 16 vCPUs (Intel Xeon).", "HSE06-D3(BJ) single points on 3 structures in our DFT code, with a search for lower electronic states (149 atoms): 4,609 s on 32 vCPUs (Intel Xeon).", "r²SCAN+rVV10 force constants by finite differences in our DFT code, 4 runs (144 to 149 atoms): 1,139 to 5,725 s each on 16 vCPUs (AMD EPYC, Intel Xeon).", "r²SCAN+rVV10 force constants by finite differences in our DFT code (5 atoms): 58 s on 8 vCPUs (AMD EPYC)."]}